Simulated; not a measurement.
{"formula": "SiP", "space_group": "Cmc2_1", "property": "spin–orbit splittings at the band edges", "method": {"name": "r²SCAN with spin–orbit coupling", "program": "dft", "known_error": "In our tests on 11 semiconductors with no atom heavier than tellurium, r²SCAN's split-off energies were typically 5% under the measured ones (in Carrier and Wei, arXiv:cond-mat/0403409), while its gaps are usually too narrow, and its spin splittings have had only one test against measurement (Sakano et al., arXiv:1205.3005)."}, "notes": ["The bands, and so the gap, were made self-consistent with spin–orbit coupling, with no atom moved.", "Coordinates of k are in the reciprocal axes of the conventional cell.", "The remaining notes are on the crystal's structure and ground state.", "The gap in r²SCAN+rVV10 is typically 20 to 30% too narrow, by our tests."], "values": {"r²SCAN_gap_without_the_coupling_eV": 1.44, "r²SCAN_gap_with_the_coupling_eV": 1.44, "valence_top_at": "near k = (0.07, 0.01, 0)", "conduction_bottom_at": "near k = (0.36, 0.92, 0)", "valence_spin_splitting_meV": 1, "conduction_spin_splitting_meV": 1}, "measured": ["Measured: band gap 1.71 eV."], "structure": {"cell": {"a": 3.518, "b": 20.508, "c": 13.827}, "sites": [["Si", "4a", 0, 0.0599, 0], ["Si", "4a", 0, 0.1707, 0.0416], ["Si", "4a", 0, 0.2021, 0.6129], ["Si", "4a", 0, 0.205, 0.4438], ["Si", "4a", 0, 0.4326, 0.9288], ["Si", "4a", 0, 0.4356, 0.0981], ["P", "4a", 0, 0.0004, 0.6401], ["P", "4a", 0, 0.1138, 0.3521], ["P", "4a", 0, 0.2311, 0.9018], ["P", "4a", 0, 0.3106, 0.6423], ["P", "4a", 0, 0.3444, 0.1897], ["P", "4a", 0, 0.4589, 0.3993]], "relaxed_in": "r²SCAN+rVV10", "starting_structure": "a measured one from the Crystallography Open Database"}, "ground_state": {"method": "r²SCAN+rVV10", "program": "dft", "energy_above_hull_meV_per_atom": 0, "magnetic_order": "none"}, "notes_on_the_results": {"notes": ["Without the coupling, neither edge is a threefold level that lies clear of the other bands, so no split-off energy is given.", "Spins at the valence edge: the band's two branches lie within 1 meV of each other. The edge lies 0.121 Å⁻¹ from Γ, where time reversal makes them meet, and 23 meV higher than the band there. That is more than the splitting, so the edge has been moved by something else, and no Rashba coefficient describes it.", "Spins at the conduction edge: the band's two branches lie within 1 meV of each other. The edge is a valley away from the k-points at which time reversal makes them meet, so it has no Rashba coefficient."]}, "run_times": {"this_property": ["r²SCAN single point (24 atoms, 20 k-points): 7 s on 4 vCPUs (AMD EPYC).", "r²SCAN single point (24 atoms, 135 k-points): 26 s on 16 vCPUs (Intel Xeon).", "r²SCAN single point with band energies, 3 runs (24 atoms, 20 k-points): from 7 s (bands at 15 k-points) to 47 s (bands at 67 k-points) on 16 vCPUs, summing to 95 s.", "r²SCAN+SOC single point with band energies (24 atoms, 20 k-points, with a search for the band edges): 26 min on 16 vCPUs (Intel Xeon).", "Together these used 7.4 vCPU-hours."]}}